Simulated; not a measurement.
{"formula": "Gd2Rh2Pb", "space_group": "Cmmm", "property": "relaxed structure and formation energy", "method": {"name": "r²SCAN", "program": "dft", "known_error": "On alloys and other crystals with few anions or none in our tests, it missed measured formation enthalpies by 0.05 eV per atom and volumes by 1.5% on average. Its competing phases and elements may have used any of our builds. Put on one zero, their energies agreed within 0.13 meV per atom in nine of ten, but about one magnetic run in fifty ended in another state."}, "notes": ["A learned potential took the relaxation's first steps, and DFT finished it. No distortion of lower symmetry was looked for, except any that an order of spins or orbitals brings, so the crystal may be unstable against one.", "The values with spin–orbit coupling rest on a further run, with no atom moved and the spins started along c. All the others leave it out.", "The hull is built from a list of measured and predicted phases of these elements, in the same method. Most of those were relaxed by a learned potential and then loosely by DFT, which in a few left the potential's cell as it was.", "In our tests the cohesive energies of 22 transition metals missed by 0.4 eV per atom on average, and a compound carries its elements' errors in proportion.", "Without spin–orbit coupling, which lowers free atoms of Tl, Pb, Bi and Po, the cohesive energy is too high.", "The states at the Fermi level are averaged over about 0.1 eV.", "The formation energy is relative to ferromagnetic hcp Gd, fcc Rh and fcc Pb.", "Our list of phases has no other structure of this formula, so none was compared.", "r²SCAN can choose the wrong magnetic order in a metal."], "caution": "Some of these results are doubtful; see the notes after them.", "structure": {"cell": {"a": 4.039, "b": 14.902, "c": 3.779}, "sites": [["Gd", "4i", 0, 0.1435, 0], ["Rh", "4j", 0, 0.314, 0.5], ["Pb", "2c", 0.5, 0, 0.5]], "relaxed_in": "r²SCAN", "before_relaxation": {"source": "a calculated one from the Alexandria database", "space_group": "Cmmm", "cell": {"a": 4.082, "b": 15.022, "c": 3.789}, "sites": [["Gd", "4i", 0, 0.1445, 0], ["Rh", "4j", 0, 0.3141, 0.5], ["Pb", "2c", 0.5, 0, 0.5]]}}, "values": {"formation_energy_eV_per_atom": -0.735, "energy_above_hull_meV_per_atom": 5, "cohesive_energy_eV_per_atom": 5.08, "band_gap_eV": 0.0, "states_at_fermi_level_per_eV_per_atom": 0.61, "unenhanced_sommerfeld_coefficient_mJ_per_K2_per_mol_of_atoms": 1.44, "density_g_per_cm3": 10.62, "volume_Å3_per_atom": 22.75, "magnetic_order": "antiferromagnetic", "kind_of_order_is_decided_in_this_method": false, "net_moment_μB_per_formula_unit": 0.0, "formation_energy_with_spin_orbit_eV_per_atom": -0.74, "band_gap_with_spin_orbit_eV": 0.0, "states_at_fermi_level_with_spin_orbit_per_eV_per_atom": 0.64, "dimensions_of_bonding": 3, "is_polar": false, "nearest_neighbours_Å": {"Rh–Pb": 2.77, "Gd–Rh": 2.84}, "neighbours": {"Gd": "6 Rh (4 at 2.84 and 2 at 3.17 Å), 4 Pb at 3.50 Å and 4 Gd (2 at 3.76 and 2 at 3.78 Å)", "Rh": "1 Pb at 2.77 Å, 2 Rh at 2.78 Å and 6 Gd (4 at 2.84 and 2 at 3.17 Å)", "Pb": "2 Rh at 2.77 Å (180° apart) and 8 Gd at 3.50 Å"}, "shortest_distances_of_other_pairs_Å": {"Pb–Pb": 3.78}, "lowest_mixture_of_other_formulas": [{"formula": "GdRhPb", "space_group": "P-62m", "share_of_atoms": 0.6, "formation_energy_eV_per_atom": -0.716, "structure_is_by_analogy": true}, {"formula": "GdRh", "space_group": "Pm-3m", "share_of_atoms": 0.4, "formation_energy_eV_per_atom": -0.776, "structure_is_from": "the Materials Project"}], "energy_above_that_mixture_meV_per_atom": 5}, "notes_on_the_results": {"notes": ["The relaxed crystal is itself among the listed phases, one from Alexandria.", "The magnetic order is undecided, since the lowest states are too close to rank with confidence."]}, "run_times": {"relaxation_and_ground_state": ["The learned potential PET-OMat, first guess at the structure, which DFT may not use (5 atoms): 8 s on 4 vCPUs (Intel Xeon).", "r²SCAN single point, 11 runs (spin-polarised): from 10 s (5 atoms, 80 k-points) to 43 s (5 atoms, 768 k-points) on 4 vCPUs (Intel Xeon), summing to 5.1 min.", "r²SCAN single point, 6 runs (10 atoms, spin-polarised): from 10 s to 38 s (both of those: 192 k-points, light settings) on 16 vCPUs (Intel Xeon), summing to 2.1 min.", "r²SCAN relaxation, 2 runs (spin-polarised, 6 steps): 13 s (5 atoms, 320 k-points) and 71 s (10 atoms, 384 k-points) on 16 vCPUs (Intel Xeon).", "r²SCAN single point with band energies (10 atoms, 384 k-points, bands at 306 k-points, spin-polarised): 46 s on 16 vCPUs (Intel Xeon).", "r²SCAN single point with density of states (10 atoms, 80 k-points, 640-point k-mesh for the density of states, spin-polarised): 28 s on 16 vCPUs (Intel Xeon).", "r²SCAN+SOC single point with density of states (10 atoms, 80 k-points, 640-point k-mesh for the density of states): 1.9 min on 16 vCPUs (Intel Xeon).", "Together these used 2.1 vCPU-hours."]}}